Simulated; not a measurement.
{"formula": "CuMn4O8", "space_group": "C2/m", "property": "band gap and magnetic moments under pressure", "method": {"name": "r²SCAN+U (U = 1.7 eV on Mn), from cells of slightly less and more volume with the shape and atoms relaxed, at 0 K", "program": "dft", "known_error": "In our tests of r²SCAN on nine mostly stiff crystals without moments, the gap's dE/d ln V was on average 1.0 eV from the measured one and its dE/dP 7 meV per GPa, though a soft crystal's error per GPa can be many times that, and those tests say nothing of a magnet's slopes."}, "notes": ["The remaining notes are on the crystal's structure and ground state.", "r²SCAN binds monovalent Cu in oxides too weakly against divalent Cu and the metal, by about 0.1 eV for each Cu atom in our test against measurement. So it makes Cu₂O unstable against CuO and Cu, though the real one is stable.", "r²SCAN+U can choose the wrong magnetic order, or give one to a crystal that really has none."], "caution": "Some of these results are doubtful; see the notes after them.", "structure": {"cell": {"a": 9.96, "b": 5.67, "c": 7.147, "beta": 131.35}, "sites": [["Cu", "2a", 0, 0, 0], ["Mn", "4h", 0, 0.2494, 0.5], ["Mn", "4i", 0.2642, 0, 0.9917], ["O", "4i", 0.1747, 0, 0.6652], ["O", "4i", 0.332, 0, 0.3173], ["O", "8j", 0.0844, 0.2278, 0.8887]], "relaxed_in": "r²SCAN+U (U = 1.7 eV on Mn)", "starting_structure": "a calculated one from the Alexandria database"}, "values": {"gap_slope_with_pressure_meV_per_GPa": null, "gap_slope_with_log_volume_eV": null, "least_direct_gap_slope_with_log_volume_eV": 4.2, "log_moment_slope_with_log_volume": 0.2, "hydrostatic_bulk_modulus_GPa": 60.9}, "ground_state": {"method": "r²SCAN+U", "program": "dft", "energy_above_hull_meV_per_atom": 53, "band_gap_eV": 0.69, "magnetic_order": "ferrimagnetic"}, "notes_on_the_results": {"notes": ["With 2% less and more volume (steps of 0.02 in ln V), and the shape and atoms relaxed, in the same magnetic order, the pressure changes by +1.28 and −1.16 GPa, which is a bulk modulus of 60.9 GPa. Each 1% of volume changes a by 0.63%, b by 0.08% and c by 0.11%, and the angles too.", "The r²SCAN+U gap changes by −77 meV when squeezed and by +62 meV when stretched. Those make no single slope. The squeezed side alone gives a dE/d ln V of 3.86 eV and the stretched side 3.11, and neither counts as a result.", "The least direct gap changes by −92 meV when squeezed and by +77 meV when stretched, so its dE/d ln V is 4.20 eV and its dE/dP is −69.0 meV per GPa.", "The integral of the spin density's size, which is 1.20 μB per atom, changes by −0.40% when squeezed and by +0.39% when stretched, so d ln m/d ln V is 0.20. The net moment doesn't change.", "The remaining notes are on the crystal's structure and ground state.", "The crystal lies 53 meV per atom above another structure of this formula, one from our own calculations in space group Pmn2_1.", "The crystal has moments on Cu, which has no U, and in our tests on such compounds the gap in r²SCAN+U was typically a third of HSE06's."]}, "run_times": {"this_property": ["r²SCAN+U relaxation in a fixed cell, 9 runs (13 atoms, 256 k-points, spin-polarised): from 19 s (2 steps) to 47 s (5 steps) on 16 vCPUs, summing to 4.6 min.", "r²SCAN+U single point with band energies, 3 runs (13 atoms, 256 k-points, bands at 75 k-points, spin-polarised): 17 to 23 s each on 16 vCPUs (AMD EPYC), summing to 63 s.", "Together these used 90 vCPU-minutes."]}}